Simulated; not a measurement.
{"material": "amorphous SiO₂/largely crystalline HfO₂ with an oxide layer of 75% Ti and 25% Tc", "family": "dipole layers between amorphous silica and largely crystalline hafnia", "design": {"dopant": "Tc", "codopant": "Ti", "share": 75}, "added_cations_1e14_per_cm2": {"Tc": 1.81, "Ti": 5.44}, "method": "Learned potentials made this structure. NEP89 quenched the two films, and PET-MAD relaxed them, and then, with every mass set to 25 u, melted the middle of the stack at 5000 K, held it at 3200 K for 4.5 ps, cooled it to 1400 K in 9 ps and then to 100 K, and relaxed it. r²SCAN at 500 eV (PAW, Γ point, dipole correction) then relaxed it for up to 12 steps, towards 0.12 eV/Å. Atoms tagged 0 stayed where the potentials put them, and those tagged 2 moved as one body. The undoped stacks' and crystalline oxides' values were calculated beforehand in the DFT code, with the same PAW files. A threshold shift is the vacuum step of a blank, which is the same stack with a layer of HfO₂, less this stack's. In trials with Tc alone, no chain of bonds joined the silica to the hafnia in 8 of 11 cells. The shift of such a cell is that of two separate faces with the oxide between them, and not of a bonded gate stack.", "check_against_measurements": "This method missed its check: for six elements, differences between mean shifts were 0.32 V off, where 0.25 was allowed and predicting no change gives 0.44. That supports a large change's direction, and not its size. The other quantities are unchecked. No measured shift was compared for Tc. Measured with Ti alone, in other stacks: about +0.25 V for 1 nm of its oxide (Maeng et al., Applied Physics Letters 96, 082905, 2010).", "limits": "There is no silicon channel, gate metal or fixed charge, and the layer was put at the interface by hand. The potentials have no explicit long-range electrostatics. PET-MAD's energies favour large dipoles more than r²SCAN's do, so it probably exaggerates differences between layers. The slab's free faces can set its gap. The melt's height is fixed by an assumed volume for each oxide, which the added thickness mostly repeats.", "note": "This is one small glass. Its step scatters from glass to glass by 0.6 to 1.2 V, depending on the layer, so only the mean of many is a prediction. A state's shares are as the DFT code divides it among the atoms, and another division would give other shares.", "zero_of_the_shifts": "The blank only adds HfO₂ to HfO₂, which should shift nothing, yet its vacuum step lies 0.26 ± 0.05 V from that of the stack with no layer, for an unknown cause. So the zero of these shifts is unsure by about that much, and those from the blank were mostly more negative than the measured ones.", "threshold_shift_of_all_cells_V": {"mean": -0.349, "standard_error": 0.079, "cells": 114, "mean_from_the_stack_with_no_layer": -0.101}, "r2SCAN": {"vacuum_step_hafnia_less_silica_eV": 0.116, "slab_gap_eV": 0.716, "highest_filled_state_shares": {"Si": 0.0, "O": 0.95, "Hf": 0.05, "Ti": 0.0, "Tc": 0.0}, "lowest_empty_state_shares": {"Si": 0.0, "O": 0.48, "Hf": 0.01, "Ti": 0.03, "Tc": 0.47}, "threshold_shift_V": -0.512, "largest_force_left_eV_per_angstrom": 0.117, "dopants": {"Tc": {"effective_coordination_number": 4.15, "oxygen_bond_angstrom": 1.732, "share_of_its_oxygens_on_Si": 0.22, "share_of_its_oxygens_on_Hf": 0.44}, "Ti": {"effective_coordination_number": 4.28, "oxygen_bond_angstrom": 1.849, "share_of_its_oxygens_on_Si": 0.5, "share_of_its_oxygens_on_Hf": 0.33}}, "Si_O_Si_bridges": 39, "oxygens_on_one_Si": 18, "O_O_bonds": 0}, "structure_from_the_learned_potentials": {"cell_angstrom": [10.5, 10.5, 31.0], "elements": "Si O O Si Si Si Si O O Si Si O Si O O O O O O Si O O Si O O O O Si O Si O Si O O O O O O Si O O O Si O Si O Si Si O Si O Si Si O O Si O O O O O O O Si O Si O O O O O O O O O O Hf O O O O O O Hf Hf O Hf Hf Hf Hf O Hf O O Hf Hf Hf O O O O O O Hf Hf O O O O O O O Hf O O Hf O O O O O Hf O Hf O O O O O O O Hf O Hf O Hf Hf O O O Hf O Hf Hf Ti O Ti O O O Ti Ti O O Ti O Tc O O O Tc O O O O O O O O Ti O", "tags": "111001111100101010001101100110101000101010111000011100101001101101110101111211211211111112111211211121221121112122111221211122121221121121112211111111111111111111111111111", "positions_angstrom": [[9.739, 1.73, 14.562], [4.206, 3.902, 11.18], [1.631, 10.414, 10.736], [3.596, 3.694, 6.764], [5.059, 10.08, 8.584], [7.514, 2.28, 12.222], [1.268, 7.156, 11.721], [9.8, 9.953, 12.242], [9.01, 7.27, 18.856], [1.234, 6.048, 16.645], [6.963, 6.134, 8.352], [6.933, 4.547, 8.642], [0.211, 9.694, 10.917], [4.485, 0.013, 5.374], [8.617, 2.179, 13.427], [4.47, 0.942, 7.888], [8.639, 4.841, 14.147], [0.477, 1.61, 8.031], [4.698, 9.013, 7.436], [1.615, 8.083, 7.223], [4.969, 4.719, 13.567], [10.18, 5.747, 9.48], [4.222, 6.594, 6.717], [10.303, 5.766, 15.941], [7.789, 3.398, 11.044], [10.227, 4.294, 7.373], [6.672, 10.283, 8.751], [8.173, 9.991, 12.146], [7.595, 0.841, 11.484], [5.058, 1.201, 6.371], [10.146, 2.999, 15.502], [3.952, 9.093, 5.972], [9.818, 10.376, 9.769], [4.401, 7.62, 5.436], [2.312, 8.982, 6.014], [0.42, 6.954, 7.151], [2.482, 8.088, 12.193], [8.428, 6.353, 7.649], [4.226, 3.022, 9.783], [5.656, 6.439, 7.459], [0.393, 8.107, 10.726], [4.059, 3.789, 8.312], [3.188, 0.291, 10.884], [3.281, 1.774, 10.229], [7.161, 3.209, 9.533], [4.502, 2.638, 5.92], [7.608, 0.792, 7.852], [0.862, 3.185, 7.848], [8.03, 2.126, 8.723], [7.024, 7.268, 11.196], [10.413, 4.228, 11.595], [0.728, 4.826, 10.33], [9.959, 5.845, 7.89], [2.048, 3.235, 6.748], [8.11, 6.233, 11.769], [10.395, 0.1, 8.285], [6.787, 7.061, 9.631], [1.39, 3.783, 9.275], [3.802, 5.15, 6.116], [4.251, 9.884, 9.999], [0.668, 1.398, 13.789], [8.996, 0.065, 7.423], [2.261, 9.712, 14.726], [4.596, 3.401, 12.703], [0.916, 9.347, 8.024], [6.35, 9.937, 14.588], [5.742, 2.475, 9.731], [7.579, 8.762, 11.331], [6.688, 1.162, 6.536], [1.836, 5.869, 10.904], [2.917, 7.122, 7.632], [6.184, 6.124, 19.86], [1.049, 8.804, 20.847], [4.626, 3.196, 21.143], [4.555, 3.217, 16.079], [6.909, 0.399, 25.626], [8.652, 10.149, 17.304], [0.926, 2.66, 18.426], [8.839, 6.175, 23.986], [1.346, 0.818, 21.304], [9.007, 1.327, 18.369], [10.103, 4.135, 23.245], [0.265, 6.638, 12.899], [0.394, 7.586, 19.355], [2.08, 9.51, 16.93], [9.15, 4.164, 17.957], [4.735, 4.48, 19.435], [5.203, 7.22, 21.213], [0.41, 2.507, 22.332], [5.436, 5.975, 24.496], [9.301, 7.721, 21.903], [5.754, 2.365, 22.601], [8.916, 8.105, 16.292], [3.749, 9.566, 24.454], [7.373, 10.237, 20.704], [10.483, 6.126, 22.673], [7.775, 7.753, 23.28], [3.866, 5.647, 20.91], [1.52, 7.613, 16.409], [2.164, 4.792, 16.235], [6.821, 4.976, 25.47], [6.538, 3.879, 18.669], [0.541, 7.676, 23.75], [5.669, 10.018, 24.436], [2.891, 9.605, 20.41], [6.7, 8.593, 21.656], [7.583, 2.842, 23.536], [8.678, 4.612, 20.286], [6.944, 1.765, 20.72], [6.253, 6.328, 22.711], [2.161, 2.638, 23.371], [0.01, 9.642, 18.07], [2.913, 0.71, 23.198], [6.234, 8.046, 24.606], [9.329, 10.328, 20.838], [7.817, 5.723, 18.812], [4.132, 5.98, 18.094], [6.554, 0.431, 22.819], [4.795, 4.262, 23.473], [2.236, 0.214, 18.768], [3.682, 6.707, 24.998], [3.123, 4.304, 22.285], [0.401, 6.07, 20.659], [2.348, 3.01, 17.072], [8.717, 9.432, 23.897], [10.061, 0.967, 23.341], [3.516, 8.108, 22.004], [9.073, 2.562, 25.575], [0.973, 5.821, 18.276], [2.009, 5.801, 22.964], [4.629, 1.453, 24.022], [0.345, 0.86, 19.46], [3.95, 8.98, 16.838], [8.351, 1.091, 24.457], [2.428, 1.285, 15.987], [10.361, 9.468, 22.559], [8.475, 4.218, 24.671], [9.879, 2.484, 20.494], [3.948, 0.332, 21.583], [7.383, 9.79, 18.816], [2.632, 7.834, 23.754], [1.627, 9.765, 23.502], [8.053, 2.775, 19.413], [0.198, 4.314, 19.58], [5.207, 6.483, 13.627], [2.366, 8.179, 18.73], [2.403, 1.131, 14.084], [7.646, 9.937, 13.664], [5.61, 7.051, 11.965], [1.536, 3.747, 21.032], [9.432, 5.403, 12.66], [3.35, 8.808, 13.605], [5.987, 2.528, 12.725], [3.396, 2.593, 13.473], [9.124, 4.459, 15.925], [6.87, 9.479, 16.046], [5.922, 2.219, 16.168], [6.267, 7.582, 17.625], [3.694, 7.106, 14.276], [5.172, 9.16, 13.868], [7.322, 7.478, 16.272], [7.656, 5.714, 16.656], [6.033, 1.383, 17.622], [5.741, 0.969, 14.883], [6.698, 7.086, 14.658], [3.371, 0.142, 12.524], [4.657, 8.627, 19.729], [9.234, 0.579, 15.581], [7.351, 3.102, 15.897], [4.155, 7.74, 18.166], [3.595, 3.216, 18.493]]}, "structure_after_r2SCAN": {"cell_angstrom": [10.5, 10.5, 31.0], "elements": "Si O O Si Si Si Si O O Si Si O Si O O O O O O Si O O Si O O O O Si O Si O Si O O O O O O Si O O O Si O Si O Si Si O Si O Si Si O O Si O O O O O O O Si O Si O O O O O O O O O O Hf O O O O O O Hf Hf O Hf Hf Hf Hf O Hf O O Hf Hf Hf O O O O O O Hf Hf O O O O O O O Hf O O Hf O O O O O Hf O Hf O O O O O O O Hf O Hf O Hf Hf O O O Hf O Hf Hf Ti O Ti O O O Ti Ti O O Ti O Tc O O O Tc O O O O O O O O Ti O", "tags": "111001111100101010001101100110101000101010111000011100101001101101110101111211211211111112111211211121221121112122111221211122121221121121112211111111111111111111111111111", "positions_angstrom": [[10.027, 2.056, 14.505], [4.374, 4.066, 11.138], [1.737, 10.55, 10.751], [3.596, 3.694, 6.764], [5.059, 10.08, 8.584], [7.748, 2.465, 12.201], [1.51, 7.26, 11.676], [9.996, 10.025, 12.253], [9.612, 7.772, 18.833], [1.76, 6.443, 16.637], [6.963, 6.134, 8.352], [6.933, 4.547, 8.642], [0.359, 9.768, 10.908], [4.485, 0.013, 5.374], [8.875, 2.485, 13.39], [4.47, 0.942, 7.888], [8.93, 5.213, 14.268], [0.477, 1.61, 8.031], [4.698, 9.013, 7.436], [1.615, 8.083, 7.223], [5.202, 4.963, 13.498], [10.229, 5.786, 9.478], [4.222, 6.594, 6.717], [10.845, 6.14, 15.887], [7.963, 3.508, 10.955], [10.227, 4.294, 7.373], [6.672, 10.283, 8.751], [8.376, 10.097, 12.122], [7.8, 0.989, 11.554], [5.058, 1.201, 6.371], [10.532, 3.335, 15.383], [3.952, 9.093, 5.972], [9.892, 10.406, 9.791], [4.401, 7.62, 5.436], [2.312, 8.982, 6.014], [0.42, 6.954, 7.151], [2.715, 8.177, 12.212], [8.428, 6.353, 7.649], [4.315, 3.11, 9.792], [5.656, 6.439, 7.459], [0.623, 8.201, 10.688], [4.059, 3.789, 8.312], [3.287, 0.412, 10.877], [3.354, 1.899, 10.259], [7.213, 3.234, 9.527], [4.502, 2.638, 5.92], [7.608, 0.792, 7.852], [0.862, 3.185, 7.848], [8.03, 2.126, 8.723], [7.192, 7.431, 11.176], [10.553, 4.368, 11.642], [0.816, 4.9, 10.315], [9.959, 5.845, 7.89], [2.048, 3.235, 6.748], [8.244, 6.4, 11.82], [10.395, 0.1, 8.285], [6.831, 7.048, 9.662], [1.39, 3.783, 9.275], [3.802, 5.15, 6.116], [4.288, 9.934, 10.013], [0.924, 1.606, 13.746], [8.996, 0.065, 7.423], [2.586, 9.986, 14.718], [4.835, 3.627, 12.654], [0.916, 9.347, 8.024], [6.67, 10.207, 14.638], [5.805, 2.497, 9.775], [7.796, 8.918, 11.207], [6.688, 1.162, 6.536], [1.968, 5.95, 10.814], [2.917, 7.122, 7.632], [6.827, 6.627, 19.843], [1.692, 9.372, 20.814], [5.278, 3.7, 21.145], [5.008, 3.511, 15.952], [7.607, 0.935, 25.618], [9.199, 10.552, 17.369], [1.57, 3.131, 18.428], [9.537, 6.712, 23.978], [2.021, 1.361, 21.281], [9.638, 1.772, 18.341], [10.801, 4.671, 23.237], [0.5, 6.787, 12.868], [0.991, 8.086, 19.392], [2.603, 9.914, 16.924], [9.751, 4.594, 17.932], [5.378, 4.952, 19.435], [5.87, 7.743, 21.203], [1.1, 3.039, 22.335], [6.135, 6.512, 24.488], [10.0, 8.248, 21.884], [6.449, 2.926, 22.608], [9.351, 8.54, 16.241], [4.448, 10.103, 24.446], [8.012, 10.788, 20.767], [11.18, 6.655, 22.685], [8.474, 8.29, 23.272], [4.539, 6.159, 20.901], [2.068, 7.999, 16.4], [2.677, 5.152, 16.276], [7.519, 5.513, 25.462], [7.194, 4.347, 18.736], [1.239, 8.213, 23.742], [6.367, 10.554, 24.428], [3.561, 10.119, 20.397], [7.362, 9.12, 21.655], [8.281, 3.378, 23.528], [9.373, 5.116, 20.284], [7.615, 2.316, 20.744], [6.931, 6.866, 22.693], [2.859, 3.175, 23.363], [0.595, 10.082, 18.044], [3.611, 1.247, 23.19], [6.933, 8.582, 24.598], [9.968, 10.85, 20.841], [8.468, 6.193, 18.869], [4.772, 6.422, 18.045], [7.253, 0.967, 22.81], [5.493, 4.799, 23.464], [2.849, 0.668, 18.731], [4.381, 7.243, 24.99], [3.813, 4.835, 22.305], [1.082, 6.573, 20.665], [2.984, 3.375, 17.068], [9.416, 9.969, 23.889], [10.76, 1.503, 23.333], [4.196, 8.632, 21.988], [9.772, 3.099, 25.567], [1.504, 6.29, 18.266], [2.708, 6.338, 22.955], [5.328, 1.989, 24.014], [0.984, 1.321, 19.473], [4.483, 9.401, 16.812], [9.049, 1.628, 24.448], [2.819, 1.594, 15.964], [11.058, 10.004, 22.572], [9.174, 4.754, 24.663], [10.546, 2.981, 20.488], [4.621, 0.83, 21.564], [7.929, 10.335, 18.859], [3.331, 8.37, 23.746], [2.326, 10.302, 23.494], [8.74, 3.247, 19.407], [0.898, 4.8, 19.605], [5.501, 6.708, 13.689], [2.935, 8.619, 18.726], [2.667, 1.381, 14.081], [7.896, 9.983, 13.645], [5.816, 7.401, 12.061], [2.234, 4.261, 21.02], [9.63, 5.609, 12.686], [3.611, 9.055, 13.564], [6.237, 2.785, 12.708], [3.666, 2.806, 13.442], [9.666, 4.822, 15.968], [7.24, 9.807, 16.086], [6.416, 2.574, 16.123], [6.865, 8.034, 17.705], [4.019, 7.364, 14.308], [5.369, 9.546, 14.017], [7.78, 7.838, 16.276], [8.214, 6.148, 16.699], [6.428, 1.809, 17.608], [6.311, 1.325, 14.845], [6.999, 7.431, 14.753], [3.562, 0.309, 12.494], [5.268, 9.108, 19.687], [9.471, 0.974, 15.569], [7.815, 3.521, 15.981], [4.703, 8.186, 18.16], [4.264, 3.682, 18.442]]}, "run_times": ["melt and quench of 2 cells with the learned potential PET-MAD, 64 runs (171 atoms): 2,274 to 5,690 s each on 4 vCPUs (AMD EPYC, Intel Xeon).", "r²SCAN relaxation, 128 runs (171 atoms): 137 to 883 s each on 16 vCPUs (AMD EPYC, Intel Xeon).", "HSE06 single point, 3 runs (171 atoms): 1,009 to 1,162 s each on 16 vCPUs (AMD EPYC)."]}